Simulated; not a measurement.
{"formula": "SrLaAuSi3", "space_group": "Fmmm", "property": "electric field gradients and quadrupole couplings", "method": {"name": "r²SCAN", "program": "dft", "known_error": "These runs use's own PAW data, which differ from the ground state's."}, "notes": ["The gradients are for atoms at rest. Vzz is the tensor's principal value of largest size. A coupling is the size of eQVzz/h, for the isotope's tabulated quadrupole moment Q (Stone, IAEA, INDC(NDS)-0833, 2021). A site's number counts its element's sites in the structure's order.", "Spin–orbit coupling is left out, which can move the gradients at and beside Au. In our tests it moved some heavy elements' by next to nothing, and Bi's in Bi₂Se₃ by over half."], "caution": "Some of these results are doubtful; see the notes after them.", "structure": {"cell": {"a": 8.333, "b": 9.093, "c": 14.487}, "sites": [["Sr", "8f", 0.25, 0.25, 0.25], ["La", "8h", 0, 0.2428, 0], ["Au", "8i", 0, 0, 0.3325], ["Si", "8i", 0, 0, 0.1622], ["Si", "16n", 0.2466, 0, 0.0809]], "relaxed_in": "r²SCAN", "starting_structure": "a calculated one from the Open Quantum Materials Database"}, "values": {"sites": {"Sr": {"Vzz_1e21_V_per_m2": 1.12, "asymmetry": 0.59, "isotope": "87Sr", "quadrupole_coupling_size_MHz": 8.29, "highest_NQR_line_MHz": 1.34}, "La": {"Vzz_1e21_V_per_m2": -0.86, "asymmetry": 0.01, "isotope": "139La", "quadrupole_coupling_size_MHz": 4.28, "highest_NQR_line_MHz": 0.918}, "Au": {"Vzz_1e21_V_per_m2": 33.2, "asymmetry": 0.04, "Vzz_axis": "along b", "isotope": "197Au", "quadrupole_coupling_size_MHz": 439, "highest_NQR_line_MHz": 219}, "Si1": {"Vzz_1e21_V_per_m2": 2.02, "asymmetry": 0.46}, "Si2": {"Vzz_1e21_V_per_m2": 1.69, "asymmetry": 0.34}}}, "ground_state": {"method": "r²SCAN", "program": "dft", "energy_above_hull_meV_per_atom": 0, "magnetic_order": "none"}, "notes_on_the_results": {"notes": ["By Löwdin's projections in the DFT code, Au's d orbitals hold 9.56 electrons, and dxy + dx²−y² − (dxz + dyz)/2 − dz² is −0.07, with z along the axis of Vzz. These counts move charge from anions to cations, so they compare only between sites with like neighbours, and to about 0.03 electron. A positive imbalance makes Vzz more positive, but uneven p orbitals, which aren't counted, often outweigh it.", "The gradient at Au is less sure than the known error says. Those of linear gold(I) were 11 to 38% too small, and those of square-planar gold(III) up to 1.9 mm/s off, most of all where the measured one is near zero.", "At Sr, La, Si1 and Si2, a coarser mesh of k-points may change the gradient by up to a quarter, or by 0.04 × 10²¹ V/m² where it is small."]}, "run_times": {"this_property": ["r²SCAN single point with electric field gradients (12 atoms, 720 k-points): 95 s on 4 vCPUs (Intel Xeon).", "r²SCAN single point with electric field gradients on a coarser k-mesh as a check (12 atoms, 360 k-points): 59 s on 4 vCPUs (Intel Xeon).", "r²SCAN single point (12 atoms, 360 k-points): 10 s on 16 vCPUs (AMD EPYC).", "Together these used 13 vCPU-minutes."]}}